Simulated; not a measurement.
{"material": "amorphous Ta₇₀Ti₃₀ oxide", "nominal_atomic_percent": {"O": 70.15, "Ta": 20.9, "Ti": 8.96}, "how_its_cells_were_made": "The learned potential PET-MAD-S 1.6 cooled 6 melts of about 100 atoms (starting temperature 3900 to 4500 K) at 85 to 98 K/ps, with its pressure corrected to DFT's, to 45% of their starting temperature, and then to 300 K in a few ps. VASP, in r²SCAN+rVV10 without spin, then relaxed each glass's atoms and volume at 0 K. Springs kept the hot anions from pairing. So fast a quench leaves more disorder than a real glass has, and the composition may really crystallise or unmix.", "cells": 6, "density": {"method": "The volume that VASP's r²SCAN+rVV10 gave after the learned potential's quench.", "known_error": "It was 4% from the measured density (root mean square) in 45 oxide glasses and dense films.", "g_per_cm3": 6.7}, "thermal_conductivity": {"method": "Calculated by the harmonic theory of Allen and Feldman, in r²SCAN+rVV10 without spin, by our plane-wave PAW DFT code. That relaxed each cell's atoms again at its volume, to 0.003 eV/Å, and found its force constants by perturbation theory, at 500 eV and Γ. They were interpolated to 4×4×4 wavevectors, with the long-ranged forces of the Born charges. A mode's diffusivity sums its couplings to the others by the heat flux, and we gave that sum's delta function a Gaussian's standard deviation of 1.1 to 1.2 meV, which is four spacings of the lower half of the modes. The modes have Bose–Einstein statistics, and the structure is frozen at every temperature. Anharmonicity, the long free paths of sound waves, any electrons' heat and a film's interfaces are left out.", "known_error": "It usually reads low, and it failed its check on films. For about 55 bulk oxide glasses at room temperature, it gave a median 0.8 of the measured value, and 0.65 to 1.1 for eight in ten. About a quarter of those were measured as diffusivities, which we multiplied by our own heat capacities. For 19 oxide and nitride films the median was 0.8 too, but that range was 0.5 to 1.6, and it predicted the changes between one laboratory's films no better than assuming none. In–Zn and In–Ga–Zn oxides read 0.45 to 0.75, and no oxide of Hf or Zr could be checked. Other temperatures are nearly unchecked, and the cold values can be much lower still, as Si₃N₄'s was at 100 K.", "numerical_tests": "In tests on three to fourteen oxide cells each, other k-points, a higher cutoff or HSE06 moved the value at 300 K by under 2%. Twice the atoms moved Al₂O₃'s by 2%, and SiO₂'s by −1 ± 8%. VASP's force constants, with our own sum, agreed within 3% in two cells.", "cautions": ["Some of these results are doubtful; see the notes after them."], "at_300_k_w_per_m_k": 0.741, "its_standard_error_over_the_cells": 0.02, "by_cell_at_300_k_w_per_m_k": {"1": 0.778, "2": 0.734, "3": 0.818, "4": 0.713, "5": 0.746, "6": 0.656}, "thermal_diffusivity_at_300_k_mm2_per_s": 0.322, "by_temperature_w_per_m_k": {"100 K": 0.368, "150 K": 0.507, "200 K": 0.609, "250 K": 0.685, "300 K": 0.741, "400 K": 0.814, "500 K": 0.858, "600 K": 0.884}, "notes_on_the_results": {"cautions": ["In cells 1 and 6, some interpolated modes away from Γ are imaginary, and are left out."]}}, "minimum_thermal_conductivity": {"method": "Cahill and Pohl's formula, for comparison, with the speeds of sound from Voigt's averages of VASP's r²SCAN+rVV10 elastic constants. For those a learned potential proposed how the ions follow a strain.", "known_error": "For about 75 oxides and nitrides, the value at 300 K was a median 1.0 times the measured one, and 0.7 to 1.6 for eight in ten. Such cells' Young's moduli average about a fifth under the measured ones, so the speeds are probably a tenth low.", "longitudinal_and_transverse_speeds_km_per_s": [4.34, 2.33], "at_300_k_w_per_m_k": 0.82, "at_high_temperature_w_per_m_k": 0.9}, "thermodynamics": {"method": "Our harmonic sums over the same r²SCAN+rVV10 modes of our DFT code, at constant volume.", "known_error": "They weren't checked against measurements. They leave out anharmonicity, expansion, the glass transition and the configurational entropy.", "heat_capacity_j_per_g_k": {"100 K": 0.141, "150 K": 0.212, "200 K": 0.268, "250 K": 0.311, "300 K": 0.343, "400 K": 0.385, "500 K": 0.41, "600 K": 0.426}, "vibrational_entropy_at_300_k_j_per_k_and_mole_of_atoms": 19.4, "zero_point_energy_mev_per_atom": 72.7}, "vibrations": {"method": "Our sums over the same harmonic r²SCAN+rVV10 modes and Allen–Feldman diffusivities of our DFT code, with the cells pooled. A participation ratio is 1 where all atoms share a mode's energy equally.", "known_error": "They weren't checked against measurements. In four cells of various glasses, VASP's wavenumbers agreed within about 5 cm⁻¹ (root mean square). So small a cell describes the lowest band poorly, and overstates a localised mode's participation ratio.", "columns": ["per cent of the modes", "their mean diffusivity in mm²/s", "per cent of the conductivity at 300 K", "their mean participation ratio at Γ", "per cent of the infrared intensity at Γ, by the Born charges of every cell"], "by_wavenumber_per_cm": {"0 to 100": [9.6, 0.527, 21.3, 0.22, 0.9], "100 to 200": [16.8, 0.35, 23.9, 0.36, 4.1], "200 to 300": [16.4, 0.314, 19.4, 0.4, 13.2], "300 to 400": [13.9, 0.286, 13.5, 0.38, 15.0], "400 to 500": [12.6, 0.231, 8.6, 0.3, 14.2], "500 to 600": [9.4, 0.21, 4.9, 0.24, 17.2], "600 to 700": [9.1, 0.239, 4.4, 0.22, 21.4], "700 to 800": [3.9, 0.239, 1.5, 0.2, 7.9], "800 to 900": [4.0, 0.375, 1.9, 0.24, 3.8], "900 to 1000": [3.8, 0.221, 0.8, 0.14, 2.4], "1000 to 1100": [0.3, 0.052, 0.0, 0.08, 0.1]}}, "dielectric_response": {"method": "Perturbation theory in r²SCAN+rVV10 by our DFT code, on a shifted 2×2×2 mesh, with the ions' part from the harmonic modes at Γ. One soft mode can dominate that part in a cell, so these are medians over every cell.", "known_error": "These weren't themselves checked against measurements. In 356 oxide cells both constants were a median 2% above those of a method in VASP, whose static constant erred by about 25% against measured oxides. That one was 1.6 to 1.8 times too high for five of nine films with much La or Zr, and only 0.4 to 0.6 of the four highest measured constants, those of Nb₂O₅, SrTa₂O₆, LaLuO₃ and a bismuth borate.", "electronic_dielectric_constant": 4.61, "static_dielectric_constant": 22.7, "mean_born_charges_e": {"O": -2.55, "Ta": 6.38, "Ti": 5.11}}, "run_times": ["r²SCAN+rVV10 relaxation, perturbation theory with a field and Allen–Feldman sums in our DFT code, 6 runs (97 to 104 atoms): 506 to 738 s each on 16 vCPUs (AMD EPYC)."]}